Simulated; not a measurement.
{"formula": "Co2Te3O7(SeO3)", "space_group": "Pnma", "property": "refractive index and optical absorption", "method": {"name": "r²SCAN+U by independent particles, moved to HSE06's gap, without excitons, local fields, phonons or spin–orbit coupling", "program": "dft", "known_error": "We have no test on magnets, and in our tests on 54 other crystals with direct gaps over 1.2 eV, it missed the refractive index measured below the gap by 3% on average."}, "notes": ["In a magnet one shift for all transitions is crude, and those within an ion's own shell, which colour many such crystals, are missing. If p, d or f levels of Te form a band edge, spin–orbit coupling mixes them, which can brighten a weak or forbidden transition, though not one that parity forbids, and can shrink the spread between polarisations.", "Spin–orbit coupling, which is left out, narrows the band gap by an estimated 0.10 eV, and may move the onsets by as much.", "The onsets share the error of HSE06's gap. In our tests on 44 magnetic insulators of 3d metals, HSE06 missed the measured gap, mostly an edge of absorption, by 0.7 eV on average, and was usually too wide.", "The remaining notes are on the crystal's structure and ground state.", "In our tests on oxides, the gap in r²SCAN with a U missed measured ones by 0.5 eV on average, and was about as often too wide as too narrow.", "With spin–orbit coupling a gap in r²SCAN+U is usually too narrow, so it needn't be nearer the real one than the gap without.", "r²SCAN+U can choose the wrong magnetic order, or give one to a crystal that really has none."], "caution": "The crystal's structure or ground state is in some doubt; see the notes after the results.", "structure": {"cell": {"a": 9.046, "b": 12.184, "c": 8.405}, "sites": [["Co", "8d", 0.0159, 0.1226, 0.0201], ["Te", "4c", 0.0984, 0.25, 0.6931], ["Te", "8d", 0.1536, 0.5146, 0.342], ["Se", "4c", 0.3224, 0.25, 0.1914], ["O", "4c", 0.1338, 0.25, 0.1659], ["O", "4c", 0.4726, 0.25, 0.6277], ["O", "8d", 0.0211, 0.6319, 0.4074], ["O", "8d", 0.1165, 0.5117, 0.1218], ["O", "8d", 0.1558, 0.6394, 0.8173], ["O", "8d", 0.1821, 0.1078, 0.8423]], "relaxed_in": "r²SCAN+U (U = 2.3 eV on Co)", "starting_structure": "a calculated one from the Open Quantum Materials Database"}, "values": {"refractive_index_at_long_wavelengths": 2.08, "electronic_permittivity": 4.31, "refractive_index_at_589_nm": 2.15, "refractive_index_at_589_nm_by_polarisation": {"along a": 2.15, "along b": 2.22, "along c": 2.07}, "birefringence_at_long_wavelengths": 0.121, "birefringence_at_589_nm": 0.141, "abbe_number": 21, "onset_of_direct_absorption_at_1_per_μm_eV": 3.85, "onset_above_band_gap_eV": 0.06, "onset_of_direct_absorption_at_10_per_μm_eV": 4.17, "direct_absorption_at_589_nm_per_μm": 0, "efficiency_of_an_ideal_solar_cell_0.5_μm_thick_by_direct_absorption_percent": 0.2}, "ground_state": {"method": "r²SCAN+U", "program": "dft", "energy_above_hull_meV_per_atom": 0, "magnetic_order": "antiferromagnetic"}, "notes_on_the_results": {"notes": ["Every transition is moved up by 0.73 eV, which makes the least direct gap 3.79 eV, as in HSE06. That is also its band gap.", "The transition across r²SCAN+U's least direct gap, at Γ, is weak: its Kane energy 2|p|²/m is 0.41 eV, as a mean over polarisations (1.2 along a, 0.00 along b and 0.02 along c). The first transition at that point whose mean Kane energy is 1 eV or more lies 0.54 eV higher.", "Some polarisation reaches 1 per μm at 3.80 eV, and at 4.05 eV all of them do, a spread of 0.25 eV. By axis, it is first reached at 3.80 eV along a, 4.05 eV along b and 3.97 eV along c.", "Up to 11 eV, the mean ε₂, smoothed by 0.1 eV, has a peak of 5.1 at 6.3 eV.", "The remaining notes are on the crystal's structure and ground state.", "The ground state's band edges weren't searched for again with spin–orbit coupling, so its gap with that may be too wide."]}, "run_times": {"this_property": ["HSE06 single point with band energies (64 atoms, 4 k-points, bands at 4 k-points, spin-polarised): 2.6 min on 32 vCPUs (Intel Xeon).", "r²SCAN+U single point with independent-particle optics (64 atoms, 54 k-points, 551 bands, k·p interpolation between the k-points, spin-polarised): 6.0 min on 16 vCPUs (Intel Xeon).", "r²SCAN+U single point with independent-particle optics (64 atoms, 54 k-points, 1 k-point for the optics, 141 empty bands, spin-polarised): 11 min on 16 vCPUs (Intel Xeon).", "Together these used 6.0 vCPU-hours."]}}